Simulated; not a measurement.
{"formula": "Hg2AsCl2", "space_group": "C2/m", "property": "spin–orbit splittings at the band edges", "method": {"name": "r²SCAN with spin–orbit coupling", "program": "dft", "known_error": "In our tests on 11 semiconductors with no atom heavier than tellurium, r²SCAN's split-off energies were typically 5% under the measured ones (in Carrier and Wei, arXiv:cond-mat/0403409), while its gaps are usually too narrow, and its spin splittings have had only one test against measurement (Sakano et al., arXiv:1205.3005)."}, "notes": ["The bands, and so the gap, were made self-consistent with spin–orbit coupling, with no atom moved.", "The crystal has an inversion, which with time reversal keeps every level twofold, so no band's spins are split.", "Coordinates of k are in the reciprocal axes of the conventional cell.", "The remaining notes are on the crystal's structure and ground state.", "A measured crystal that otherwise matches it is reported with a distortion to a lower symmetry, which the calculated one lacks.", "The gap in r²SCAN+rVV10 is typically 20 to 30% too narrow, by our tests."], "values": {"r²SCAN_gap_without_the_coupling_eV": 1.59, "r²SCAN_gap_with_the_coupling_eV": 1.58, "valence_top_at": "zone-boundary point k = (1, 0, −0.5)", "conduction_bottom_at": "near k = (0.38, 0, −0.02)", "valence_spin_splitting_meV": 0, "valence_spin_splitting_coefficient_α_eV_Å": 0, "conduction_spin_splitting_meV": 0, "conduction_spin_splitting_coefficient_α_eV_Å": 0}, "structure": {"cell": {"a": 8.849, "b": 8.204, "c": 7.829, "beta": 117.08}, "sites": [["Hg", "4e", 0.25, 0.25, 0], ["Hg", "4i", 0.2073, 0, 0.4429], ["As", "4i", 0.1507, 0, 0.1004], ["Cl", "4h", 0, 0.2255, 0.5], ["Cl", "4i", 0.3916, 0, 0.7853]], "relaxed_in": "r²SCAN+rVV10", "starting_structure": "a calculated one from the Alexandria database"}, "ground_state": {"method": "r²SCAN+rVV10", "program": "dft", "energy_above_hull_meV_per_atom": 0, "magnetic_order": "none"}, "notes_on_the_results": {"notes": ["Without the coupling, neither edge is a threefold level that lies clear of the other bands, so no split-off energy is given."]}, "run_times": {"this_property": ["r²SCAN single point, 2 runs (10 atoms): 6 s (45 k-points) and 15 s (144 k-points) on 4 vCPUs (Intel Xeon).", "r²SCAN single point with band energies (10 atoms, 45 k-points, bands at 104 k-points): 35 s on 16 vCPUs (Intel Xeon).", "r²SCAN single point with band energies (10 atoms, 45 k-points, bands at 28 k-points): 11 s on 4 vCPUs (Intel Xeon).", "r²SCAN+SOC single point with band energies (10 atoms, 45 k-points, with a search for the band edges over many further k-points): 14 s on 16 vCPUs (Intel Xeon).", "Together these used 15 vCPU-minutes."]}}